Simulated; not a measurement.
{"formula": "Ir2Zn3Al8", "space_group": "Cmmm", "property": "orbital make-up of the electronic states", "method": {"name": "r²SCAN, with Löwdin's projections of the states", "program": "our DFT code", "known_error": "In our tests on 61 crystals, our DFT code and VASP agreed within 0.05 eV on a centre and 1 point on a share nine times in ten, but another choice of orbitals often changes a share by 10 to 60% of itself, and typically moves a centre by 0.1 eV, or by 0.3 for an early metal's d and 0.7 for a metal's p."}, "notes": ["Our DFT code projects the states on free atoms' orbitals, made orthogonal by Löwdin's method, and our own script averages over energy, so counts and shares are approximate.", "A shell's centre is the mean energy of the middle 80% of its filled states, over all its element's atoms, and its marks are the means around their 10% and 90% points. Its count includes its share of the bonds, so a formally empty shell has one too.", "In our tests against measurement (in arXiv:1505.05245 and arXiv:2007.11150), r²SCAN put the d states of Zn and Cd 1.6 to 3.2 eV too high.", "Energies are from the Fermi level, and states are counted down to −12 eV, or −17 for Zn 3d and Al 3p. A shell may have gaps between its marks, so its centre is a mean and needn't be a level. Weight in a distant band can pull a mark far out, and the centre too.", "Densities of states are of both spins, and are converged to about 5%, except beside narrow peaks and in dips. Those at the Fermi level are averaged over about 0.1 eV, so beside a steep edge they take in its tail.", "The rest of the states lies in shells that aren't named, such as most elements' outer s, or in no orbital, as between the atoms. Most metals' empty p shells aren't projected on, so their neighbours' counts and shares take in part of that weight.", "These states are calculated without spin–orbit coupling, which would split Ir 5d."], "structure": {"cell": {"a": 8.295, "b": 12.044, "c": 4.296}, "sites": [["Ir", "4i", 0, 0.221, 0], ["Zn", "2a", 0, 0, 0], ["Zn", "4h", 0.2922, 0, 0.5], ["Al", "4j", 0, 0.1187, 0.5], ["Al", "4j", 0, 0.3385, 0.5], ["Al", "8p", 0.2204, 0.3665, 0]], "relaxed_in": "r²SCAN", "starting_structure": "a calculated one from the Alexandria database"}, "values": {"filled_shells": {"Ir 5d": {"electrons_per_atom": 8.3, "centre_eV": -3.54, "lower_mark_eV": -5.4, "upper_mark_eV": -1.5}, "Zn 3d": {"electrons_per_atom": 9.9, "centre_eV": -7.83, "lower_mark_eV": -8.3, "upper_mark_eV": -7.4}, "Al 3p": {"electrons_per_atom": 2.3, "centre_eV": -3.81, "lower_mark_eV": -8.1, "upper_mark_eV": -0.6}}, "states_at_the_fermi_level_per_eV_per_atom": 0.33, "mean_states_per_eV_per_atom_in_ranges_from_the_fermi_level": {"−1.5 to 0 eV": 0.4, "−0.3 to 0 eV": 0.34, "0 to 0.3 eV": 0.32, "0 to 1.5 eV": 0.2}, "shares_at_the_fermi_level_percent": {"Al 3p": 63, "Ir 5d": 12, "Zn 3d": 1, "the rest": 24}, "states_at_the_fermi_level_per_eV_per_atom_of_its_element": {"Ir 5d": 0.26, "Zn 3d": 0.016, "Al 3p": 0.33}}, "ground_state": {"method": "r²SCAN", "program": "our DFT code", "energy_above_hull_meV_per_atom": 61, "magnetic_order": "none"}, "notes_on_the_results": {"notes": ["Within 1.5 eV of the Fermi level the density of states, per eV and atom and averaged over about 0.1 eV, is highest (0.43) at −1.25 eV. Within 1.5 eV of the Fermi level it is lowest (0.13) at +1.15 eV."]}, "run_times": {"this_property": ["Our DFT code, r²SCAN single point with density of states (13 atoms, 200 k-points, 1,500-point k-mesh for the density of states): 10 s on 16 vCPUs (AMD EPYC)."]}}